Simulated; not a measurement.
{"formula": "NbS3", "space_group": "P-1", "property": "doping limits", "method": {"name": "r²SCAN+rVV10 supercells of the charged native defects, at one k-point, corrected for their size, and set against HSE06's band edges", "program": "VASP 6.6.1, with our DFT code for the band edges and the permittivity, and pydefect 0.10.1 for the correction", "known_error": "Where two crystals' limits differed by 0.75 eV or more, the one with the lower value had reached the higher measured carrier density in 26 of 26 p-type pairs, mostly against three oxides, and 36 of 47 n-type ones, and in wide gaps the limits can be too hopeful by 0.7 eV or more."}, "notes": ["A limit is the Fermi level at which the first of these native defects costs nothing, and says nothing of whether a dopant dissolves or is shallow."], "caution": "The crystal's structure or ground state is in some doubt; see the notes after the results.", "values": {"host_band_gap_eV": 1.09, "p_type_limit_above_valence_band_eV": 0.04, "n_type_limit_below_conduction_band_eV": -0.28, "growth_for_these_limits": "the best for each doping"}, "structure": {"cell": {"a": 4.995, "b": 6.755, "c": 9.184, "alpha": 90.07, "beta": 97.19, "gamma": 90.02}, "sites": [["Nb", "2i", 0.2137, 0.0973, 0.3447], ["Nb", "2i", 0.2166, 0.6492, 0.3537], ["S", "2i", 0.0244, 0.6229, 0.8127], ["S", "2i", 0.0352, 0.133, 0.837], ["S", "2i", 0.26, 0.3661, 0.544], ["S", "2i", 0.2651, 0.8856, 0.5633], ["S", "2i", 0.3661, 0.8678, 0.1564], ["S", "2i", 0.3779, 0.3764, 0.1857]], "relaxed_in": "r²SCAN+rVV10", "starting_structure": "a calculated one from the Materials Project"}, "ground_state": {"method": "r²SCAN+rVV10", "program": "our DFT code", "energy_above_hull_meV_per_atom": 21, "magnetic_order": "none"}, "notes_on_the_results": {"notes": ["The limits are from vacancies of Nb and S; the vacancy of a whole S₂ group; interstitial Nb and S; the antisites Nb on S and S on Nb. Of the sites of S, only three were calculated. Net charges are in brackets, with any spin. The elements' usual charges are no guide here, so each is taken with its electrons paired at growing charges of both signs, up to one that is too great for it, and beyond 4 only as far as its ions' full charges lead. Unpaired electrons are tried where one of those states has a level for them. A listed state needn't be the defect's stable one anywhere in the gap, and at a high charge may include carriers that the host traps beside it. A defect that rebuilds its bonds in a way that wasn't calculated may cost less, which would make a limit too hopeful. No group was calculated as an interstitial. The supercell has 64 atoms, and its images lie 11.4 Å apart. There, at one mean-value k-point, away from Γ, VASP relaxed 148 defect structures with PBEsol, and then, with r²SCAN+rVV10, each defect's best at each charge that it held. A relaxation stops, often at its first step in the second functional, once it is predicted to gain under 4 meV more in the first or 8 meV in the second, and that gain is counted. One that runs out of steps may have up to 50 meV left. The size correction (after Kumagai and Oba) uses a static permittivity of 6.5 to 13.2 by axis.", "Aligned by the mean electrostatic potential, HSE06's valence-band top lies 0.36 eV below r²SCAN+rVV10's, and its conduction-band bottom 0.28 eV above r²SCAN+rVV10's, whose gap is 0.45 eV with the supercell's settings. The chemical potentials are bounded by the crystal's competing phases, calculated in our DFT code with r²SCAN+rVV10 at 0 K. Any lower form of its own formula is ignored.", "p-type limit: 0.04 eV, counted from the valence-band top into the gap. With the Fermi level there, the Nb vacancy (2+, spin 1/2) costs nothing. By HSE06's edges that is too near the edge to tell whether p-type doping is hindered. This is in the growth that favours p-type doping most, with chemical potentials, counted from the elements at 0 K, of −3.41 eV for Nb and −0.13 eV for S, in equilibrium with solid NbS₂ from the Materials Project.", "In that growth, with the Fermi level at the valence-band top, the formation energies, in the order in which the donors would pin it, are −0.07 eV for the Nb vacancy (2+, spin 1/2), −0.09 eV for the S vacancy (3+, spin 1/2), 0.02 eV for the S vacancy (2+), 0.18 eV for the S vacancy (4+), 1.06 eV for interstitial Nb (4+, spin 1/2), 1.34 eV for interstitial Nb (5+), 1.32 eV for interstitial S (4+), 2.86 eV for Nb on S (6+, spin 1/2), 2.41 eV for Nb on S (5+, spin 1), 1.55 eV for S on Nb (3+), 3.97 eV for Nb on S (7+, spin 1), 1.97 eV for interstitial Nb (3+), 5.27 eV for Nb on S (8+, spin 1/2), 2.90 eV for the S₂ vacancy (4+), 1.65 eV for interstitial S (2+), 2.76 eV for the S₂ vacancy (3+, spin 1/2), 2.79 eV for Nb on S (3+), 1.10 eV for the Nb vacancy (+), 2.76 eV for the S₂ vacancy (2+), 2.16 eV for S on Nb (+), 3.00 eV for the S₂ vacancy (+, spin 1/2), 3.13 eV for Nb on S (+) and 3.71 eV for interstitial Nb (+). Where a defect costs more at a greater charge, by these energies it never takes that charge with the Fermi level in the gap. Around the Nb vacancy (2+, spin 1/2), its 8 nearest S (at first 2.45 to 2.64 Å away) move by up to 0.2 Å outwards and 0.3 Å inwards.", "n-type limit: −0.28 eV, counted from the conduction-band bottom into the gap, and so inside the band. Only with the Fermi level there would the Nb vacancy (2−, spin 1/2) cost nothing. By HSE06's edges that is too near the edge to tell whether n-type doping is hindered. This is in the same growth.", "In that growth, with the Fermi level at the conduction-band bottom, the formation energies, in the order in which the acceptors would pin it, are 0.56 eV for the Nb vacancy (2−, spin 1/2), 0.98 eV for the Nb vacancy (3−), 2.72 eV for the Nb vacancy (5−), 2.19 eV for the Nb vacancy (4−, spin 1/2), 3.53 eV for S on Nb (5−), 2.32 eV for S on Nb (3−), 5.69 eV for S on Nb (7−), 3.33 eV for interstitial S (4−), 2.05 eV for S on Nb (2−, spin 1/2), 2.24 eV for interstitial S (2−), 3.45 eV for Nb on S (3−), 4.93 eV for interstitial Nb (4−, spin 1/2), 4.27 eV for interstitial Nb (3−), 3.04 eV for Nb on S (2−, spin 1/2), 4.23 eV for interstitial Nb (2−, spin 1/2), 2.31 eV for S on Nb (−), 2.42 eV for interstitial S (−, spin 1/2), 3.41 eV for Nb on S (−), 3.58 eV for the S₂ vacancy (−, spin 1/2) and 4.10 eV for interstitial Nb (−). Where a defect costs more at a greater charge, by these energies it never takes that charge with the Fermi level in the gap. Around the Nb vacancy (2−, spin 1/2), its 8 nearest S (at first 2.45 to 2.64 Å away) move by up to 0.1 Å outwards and 0.3 Å inwards.", "The Nb vacancy (−) is left out, since it doesn't hold that charge here, and takes electrons from the valence band or from distant atoms. The Nb vacancy (3+), interstitial Nb (2+), Nb on S (2+), Nb on S (4+), the S vacancy (2−), the S vacancy (−) and the S₂ vacancy (2−) are left out, since each doesn't hold that charge here, and gives electrons to the conduction band or to distant atoms. Whether a defect holds a charge was tested only in PBEsol or r²SCAN, so a state that is left out might be held with the Fermi level between r²SCAN's band edge and HSE06's. The n-type limit lies beyond r²SCAN's own band edge, so such a state could pin the Fermi level sooner. A hole or an electron in a wide orbital that is made of a band's own states is taken to move with that band's edge from r²SCAN to HSE06. The formation energies above include that change, which is 0.57 eV for the Nb vacancy (+), 0.57 eV for interstitial Nb (3+) and 0.28 eV for the Nb vacancy (4−, spin 1/2).", "The remaining notes are on the crystal's structure and ground state.", "The crystal lies 21 meV per atom above another structure of this formula, one from the Materials Project in space group P2_1/m.", "In r²SCAN+rVV10, a gap as narrow as this crystal's is often half the real one, or less."]}, "run_times": {"this_property": ["Our DFT code, r²SCAN single point, 2 runs (16 atoms): 10 s (36 k-points) and 17 s (128 k-points) on 4 vCPUs.", "Our DFT code, r²SCAN single point with band energies, 2 runs (16 atoms, 84 k-points): 8 s (bands at 76 k-points) and 23 s (bands at 230 k-points) on 16 vCPUs.", "Our DFT code, r²SCAN single point with band energies, 3 runs (16 atoms): from 12 s (84 k-points, bands at 30 k-points) to 19 s (84 k-points, bands at 15 k-points) on 4 vCPUs, summing to 49 s.", "Our DFT code, HSE06 single point with band energies (16 atoms, 64 k-points, bands at 5 k-points): 87 s on 32 vCPUs (AMD EPYC).", "Our DFT code, r²SCAN DFPT Γ-point phonons, permittivity and Born charges with their ground state (16 atoms, 128 k-points, further k-points of its own for the field's response): 3.3 min on 16 vCPUs (AMD EPYC).", "pydefect, finite-size charge corrections, 195 runs: 2 to 3 s each on 4 vCPUs, summing to 7.0 min.", "Its runs, timed or not, include those on the perfect crystal, and any on an element, but not those behind its hull of competing phases."]}}